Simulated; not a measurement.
{"formula": "La6Rh3Ag", "space_group": "P2_1/m", "property": "relaxed structure and formation energy", "method": {"name": "r²SCAN", "program": "dft", "known_error": "On alloys and other crystals with few anions or none in our tests, it missed measured formation enthalpies by 0.05 eV per atom and volumes by 1.5% on average. Its competing phases and elements may have used any of our builds. Put on one zero, their energies agreed within 0.13 meV per atom in nine of ten, but about one magnetic run in fifty ended in another state."}, "notes": ["The hull is built from a list of measured and predicted phases of these elements, in the same method. Most of those were relaxed by a learned potential and then loosely by DFT, which in a few left the potential's cell as it was.", "In our tests the cohesive energies of 22 transition metals missed by 0.4 eV per atom on average, and a compound carries its elements' errors in proportion.", "The states at the Fermi level are averaged over about 0.1 eV.", "A label such as La1 counts that element's sites, in the structure's order.", "The formation energy is relative to double hcp La, fcc Rh and fcc Ag.", "Our list of phases has no other structure of this formula, so none was compared."], "structure": {"cell": {"a": 12.169, "b": 4.221, "c": 12.478, "beta": 110.37}, "sites": [["La", "2e", 0.0433, 0.25, 0.3746], ["La", "2e", 0.2437, 0.25, 0.7877], ["La", "2e", 0.4077, 0.25, 0.5676], ["La", "2e", 0.4433, 0.25, 0.1064], ["La", "2e", 0.7399, 0.25, 0.733], ["La", "2e", 0.9048, 0.25, 0.0506], ["Rh", "2e", 0.0008, 0.25, 0.7942], ["Rh", "2e", 0.4205, 0.25, 0.3403], ["Rh", "2e", 0.6674, 0.25, 0.0487], ["Ag", "2e", 0.7991, 0.25, 0.4343]], "relaxed_in": "r²SCAN", "before_relaxation": {"source": "a calculated one from the Alexandria database", "space_group": "P2_1/m", "cell": {"a": 12.229, "b": 4.23, "c": 12.449, "beta": 110.16}, "sites": [["La", "2e", 0.04, 0.25, 0.3742], ["La", "2e", 0.244, 0.25, 0.7873], ["La", "2e", 0.4082, 0.25, 0.568], ["La", "2e", 0.4449, 0.25, 0.1095], ["La", "2e", 0.7429, 0.25, 0.7276], ["La", "2e", 0.9006, 0.25, 0.0465], ["Rh", "2e", 0.0027, 0.25, 0.795], ["Rh", "2e", 0.4202, 0.25, 0.3412], ["Rh", "2e", 0.6657, 0.25, 0.0492], ["Ag", "2e", 0.798, 0.25, 0.4363]]}}, "values": {"formation_energy_eV_per_atom": -0.578, "energy_above_hull_meV_per_atom": 17, "cohesive_energy_eV_per_atom": 4.86, "band_gap_eV": 0.0, "states_at_fermi_level_per_eV_per_atom": 0.59, "unenhanced_sommerfeld_coefficient_mJ_per_K2_per_mol_of_atoms": 1.39, "density_g_per_cm3": 6.91, "volume_Å3_per_atom": 30.04, "magnetic_order": "none", "dimensions_of_bonding": 3, "is_polar": false, "nearest_neighbours_Å": {"La–Rh": 2.8, "La–Ag": 3.26}, "neighbours": {"La1": "2 Rh at 2.90 Å (94° apart), 3 Ag (2 at 3.26 and 1 at 3.31 Å) and 5 La (1 at 3.80, 2 at 3.96 and 2 at 3.98 Å)", "La2": "3 Rh (2 at 2.87 and 1 at 2.98 Å), 2 Ag at 3.38 Å and 6 La at 3.78 to 3.98 Å", "La3": "3 Rh (1 at 2.89 and 2 at 2.91 Å), 2 Ag at 3.28 Å and 4 La (1 at 3.85, 2 at 3.87 and 1 at 3.92 Å)", "La4": "4 Rh (2 at 2.86, 1 at 3.03 and 1 at 3.05 Å) and 9 La at 3.87 to 4.22 Å", "La5": "3 Rh (2 at 2.80 and 1 at 3.00 Å), 10 La at 3.77 to 4.22 Å and 1 Ag at 4.03 Å", "La6": "3 Rh (2 at 2.82 and 1 at 2.88 Å) and 6 La at 3.67 to 3.80 Å [1 more Rh at 3.77 Å]", "Rh1, Rh2 and Rh3": "6 La at 2.80 to 3.05 Å [octahedron, angles 81 to 108°]", "Ag": "8 La (7 at 3.26 to 3.38 and 1 at 4.03 Å)"}, "lowest_mixture_of_other_formulas": [{"formula": "La2RhAg", "space_group": "P2_1/m", "share_of_atoms": 0.4, "formation_energy_eV_per_atom": -0.565, "structure_is_by_analogy": true}, {"formula": "La7Rh3", "space_group": "P6_3mc", "share_of_atoms": 0.333, "formation_energy_eV_per_atom": -0.572, "structure_is_from": "the Materials Project"}, {"formula": "La5Rh3", "space_group": "P-1", "share_of_atoms": 0.267, "formation_energy_eV_per_atom": -0.67, "structure_is_from": "Alexandria"}], "energy_above_that_mixture_meV_per_atom": 17}, "notes_on_the_results": {"notes": ["DFT reaches this structure both by itself and after a learned potential has taken the relaxation's first steps. No distortion of lower symmetry was looked for, except any that an order of spins or orbitals brings, so the crystal may be unstable against one.", "No lower state came from starting with parallel spins."]}, "run_times": {"relaxation_and_ground_state": ["The learned potential PET-MAD, first guess at the structure, which DFT may not use (20 atoms): 10 s on 4 vCPUs (Intel Xeon).", "r²SCAN single point, 2 runs (20 atoms, 18 k-points, spin-polarised): 90 s to 1.8 min each on 4 vCPUs (Intel Xeon).", "r²SCAN single point, 4 runs (20 atoms): from 8 s (56 k-points, light settings) to 42 s (144 k-points) on 16 vCPUs, summing to 1.9 min.", "r²SCAN relaxation, 2 runs (20 atoms): 12 s (32 k-points, 4 steps) and 33 s (81 k-points, 6 steps) on 16 vCPUs (AMD EPYC).", "r²SCAN single point with band energies (20 atoms, 84 k-points, bands at 148 k-points): 60 s on 16 vCPUs (AMD EPYC).", "Together these used 72 vCPU-minutes."]}}